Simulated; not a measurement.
{"formula": "ZnSnF4", "space_group": "P1", "property": "elastic stiffness", "method": {"name": "r²SCAN, from the stresses under strains of about 1% with the atoms relaxed, at 0 K", "program": "dft", "known_error": "In our tests of r²SCAN on semiconductors and insulators without moments, the bulk modulus was typically 6% from the measured one (167 crystals), and the shear modulus 4%, mostly too high (57)."}, "notes": ["The constants are the independent ones, in Voigt's notation, with x along a and y in the plane of a and b.", "The first three moduli are a polycrystal's, as Hill's means of Reuss's and Voigt's bounds, and they give the sound speeds and the Debye temperature. The hydrostatic bulk modulus is a single crystal's, in the limit of zero pressure. The minimum conductivity is Cahill's estimate of what vibrations alone would carry in the same solid fully disordered, at high temperature, and isn't the crystal's.", "An elastically stable crystal can still have unstable vibrations.", "The values leave out spin–orbit coupling.", "The remaining notes are on the crystal's structure and ground state.", "The gap of a halide in r²SCAN is typically 25 to 35% too narrow, by our tests."], "caution": "Some of these results are doubtful; see the notes after them.", "structure": {"cell": {"a": 4.977, "b": 5.552, "c": 7.033, "alpha": 108.06, "beta": 107.65, "gamma": 90.79}, "sites": [["Zn", "1a", 0, 0, 0], ["Zn", "1a", 0.4938, 0.5338, 0.9866], ["Sn", "1a", 0.2299, 0.5837, 0.3873], ["Sn", "1a", 0.7767, 0.1784, 0.5705], ["F", "1a", 0.0343, 0.9417, 0.7019], ["F", "1a", 0.1507, 0.4289, 0.7158], ["F", "1a", 0.261, 0.7843, 0.129], ["F", "1a", 0.3115, 0.3084, 0.1062], ["F", "1a", 0.6678, 0.7489, 0.8743], ["F", "1a", 0.7358, 0.2587, 0.8878], ["F", "1a", 0.8146, 0.6658, 0.273], ["F", "1a", 0.9926, 0.2081, 0.2996]], "relaxed_in": "r²SCAN", "starting_structure": "a calculated one from the Alexandria database"}, "values": {"bulk_modulus_GPa": 25.4, "shear_modulus_GPa": 15.8, "young_modulus_GPa": 39.3, "poisson_ratio": 0.24, "elastically_stable": true, "elastic_constants_GPa": {"C11": 47.7, "C12": 21.0, "C13": 10.8, "C22": 63.1, "C23": 6.3, "C33": 48.6, "C44": 6.2, "C55": 21.5, "C66": 26.2, "C14": 3.3, "C15": -0.7, "C16": 2.0, "C24": -1.9, "C25": 1.8, "C26": 0.1, "C34": 3.7, "C35": 1.1, "C36": 0.1, "C45": 2.4, "C46": 2.2, "C56": -0.4}, "density_g_per_cm3": 4.94, "hydrostatic_bulk_modulus_GPa": 24.7, "bulk_modulus_bounds_GPa": [24.7, 26.2], "shear_modulus_bounds_GPa": [12.7, 18.9], "universal_anisotropy_index": 2.5, "bulk_over_shear_modulus": 1.61, "young_moduli_along_x_y_z_GPa": [37.0, 51.1, 44.4], "linear_compressibilities_along_x_y_z_per_TPa": [14.2, 8.91, 17.4], "longitudinal_sound_speed_km_per_s": 3.07, "transverse_sound_speed_km_per_s": 1.79, "mean_sound_speed_km_per_s": 1.98, "debye_temperature_K": 242, "minimum_lattice_thermal_conductivity_W_per_m_K": 0.62}, "ground_state": {"method": "r²SCAN", "program": "dft", "energy_above_hull_meV_per_atom": 35, "magnetic_order": "none"}, "notes_on_the_results": {"notes": ["The crystal is so anisotropic that its polycrystal's shear modulus, and what follows from that, is only a rough guide.", "The remaining notes are on the crystal's structure and ground state.", "Another structure of this formula, one from Alexandria in space group P-1, lies 16 meV per atom below the crystal."]}, "run_times": {"this_property": ["r²SCAN relaxation in a fixed cell for the elastic constants, 13 runs (12 atoms, 120 k-points): from 9 s (1 step) to 27 s (6 steps) on 16 vCPUs, summing to 4.2 min."]}}